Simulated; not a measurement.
{"fragment": "Si(CH3)2(CHCH2)", "formula": "SiC4H9", "face": "η₂-CuAl(001)", "about": "Part of a network of reactions for the thermal atomic layer deposition of CuAl on itself. The slab was cut from the crystal at rev-vdW-DF2's lattice (a = 12.064, b = 4.085, c = 6.914 Å), and is 11.3 Å thick, with its lowest 70% of atoms held and Al and Cu outermost. That cell is monoclinic, with β = 124.9°. In rev-vdW-DF2 it had the lowest surface energy of 43 endings of 6 low-index faces that aren't polar, each in its smallest cell, at chemical potentials midway between those of the film's equilibria with its two neighbouring solids. In rev-vdW-DF2's tests of this slab with Cl, CO and an adatom, a finer k-mesh than the energies' moved an energy of adsorption by up to 0.02 eV (1.6%), a wider cell (where the site was the same) by 0.01 eV (1.1%), and more held layers by 0.05 eV (3.6%), where the percentages are of those energies' mean size. The film is taken to be this form of the crystal, though it may grow in another, or be amorphous.", "method": "Plane-wave PAW DFT. rev-vdW-DF2 made the structures and vibrations, from starts that learned potentials proposed, and r²SCAN+rVV10, optB88-vdW and RPBE are single points on those structures. optB88-vdW is close kin to rev-vdW-DF2, so their agreement shows little, and RPBE has no dispersion, so it binds large fragments too weakly. A star marks what is adsorbed. Each fragment is alone in its cell on a clean face, where a film that grows is crowded and rough. Energies are electronic, with no zero-point energy unless they say so. The slab is Al60Cu55, with its lowest 80 atoms held, in a cell of 1.23 nm² by 30 Å, with a dipole correction. Its k-mesh is 2×2 shifted for structures and 3×3 shifted for energies, which are extrapolated from a Gaussian smearing of 0.2 eV. Each energy had a search for lower electronic states. rev-vdW-DF2's also tested for a magnet, and the other methods have spin only where it found one. Free molecules and solids were relaxed in rev-vdW-DF2 too, in cells and meshes of their own, and each method has one cutoff for them and the slab. Atoms count as bonded within 1.22 times the sum of their covalent radii plus 0.1 Å, and hollows of different stacking aren't told apart. Wavenumbers are with the slab held still, so by the reduced mass the stretch of a bond to one of its atoms is too low, by up to about half where that atom is much the lighter.", "search": "The learned potential PET-MAD relaxed 112 starts, which were made by docking it at random sites. It then tried 96 changes to the lowest. Another learned potential relaxed 144 more starts. DFT relaxed 4 of the proposed structures.", "known_errors": ["Against 9 binding energies of H, O and small molecules on Ru, Rh and Ir, derived from measurements, the mean absolute error was 0.33 eV (29% of the mean size) in rev-vdW-DF2, 0.49 (43%) in r²SCAN+rVV10, 0.33 (29%) in optB88-vdW and 0.29 (25%) in RPBE. In rev-vdW-DF2, all of them were too strong. RPBE's error is mostly that of NH₃ and two alkanes, which it binds too weakly or not at all. In rev-vdW-DF2, 7 differences between them of over 0.2 eV (0.61 on average) were 25% off, and 100% had the right sign. So rev-vdW-DF2 missed our pass mark (0.2 eV and 25%, with differences under 50% off and 85% right in sign). Trends between faces are barely tested. No measured case had a halogen, a precursor or a large ligand, or was on Mo or a compound.", "A random 75 early fragments were searched again, about three times as hard and from another seed. In rev-vdW-DF2 that found a state over 0.1 eV lower (3% of a mean formation energy) in 6 of them, by at most 0.8 eV. The larger ones among them had had about 50 to 65 starts on PET-MAD, where later ones have 112."], "formation_energy_eV": {"reaction": "4 CH4(g) + SiH4(g) → Si(CH3)2(CHCH2)* + 5.5 H2(g)", "rev-vdW-DF2": 1.31, "r²SCAN+rVV10": 1.68, "optB88-vdW": 1.12, "RPBE": 2.71, "range": "1.59 eV, 93% of their mean size (0.56 eV without RPBE)", "signs": "agree"}, "in_rev-vdW-DF2": {"bonded": "C to 1 Al (×2); Si to 1 Al", "bonds_to_the_slab_Å": {"C1–Al(s)": [2.03], "C4–Al(s)": [2.03], "Si6–Al(s)": [2.49]}, "own_bonds_Å": {"C1–C4": 1.54, "C4–Si6": 1.89, "Si6–C7": 1.9, "Si6–C11": 1.9}, "bader_charge_e": -1.7, "bader_charges_e": {"C1": -0.61, "C4": -1.3, "Si6": 1.64, "C7": -0.69, "C11": -0.69}, "work_function_eV": {"clean": 4.09, "with_it": 4.23}, "largest_move_of_a_slab_atom_Å": 0.55, "poses_and_their_eV_above_it_on_the_structures_mesh": [["C to 1 Al (×2); Si to 1 Al", 0.0], ["C to 1 Al (×2); Si to 1 Al and 1 Cu", 0.2]], "structure_Å": "C1 0.00 0.00 2.02; H2 -0.43 1.02 2.14; H3 -0.41 -0.61 2.85; C4 1.54 0.06 2.04; H5 1.90 0.77 2.82; Si6 2.39 -1.59 2.39; C7 4.09 -1.25 3.16; H8 3.96 -0.82 4.17; H9 4.68 -2.18 3.26; H10 4.67 -0.54 2.56; C11 1.40 -2.68 3.59; H12 1.25 -2.16 4.55; H13 1.94 -3.62 3.79; H14 0.41 -2.93 3.19; Al(s) -0.82 -0.66 0.29; Al(s) 2.27 0.75 0.28; Al(s) 2.60 -2.77 0.20"}, "run_times": ["a search for a fragment's poses with the learned potential PET-MAD (129 atoms): 1,078 s on 16 vCPUs (Intel Xeon).", "relaxations with a learned potential, and not DFT (129 atoms): 28 s on one shared H100.", "rev-vdW-DF2 relaxation of a slab, 5 runs (115 to 129 atoms): 109 to 587 s each on 16 vCPUs (AMD EPYC, Intel Xeon).", "rev-vdW-DF2 single point on a slab, with a search for lower electronic states, 3 runs (115 to 129 atoms): 36 to 1,421 s each on 16 vCPUs (AMD EPYC, Intel Xeon).", "r²SCAN+rVV10 single point on a slab, with a search for lower electronic states, 2 runs (115 to 129 atoms): 228 to 507 s each on 16 vCPUs (AMD EPYC, Intel Xeon).", "optB88-vdW single point on a slab, with a search for lower electronic states, 2 runs (115 to 129 atoms): 102 to 135 s each on 16 vCPUs (AMD EPYC, Intel Xeon).", "RPBE single point on a slab, with a search for lower electronic states, 2 runs (115 to 129 atoms): 67 to 85 s each on 16 vCPUs (AMD EPYC, Intel Xeon).", "rev-vdW-DF2 force constants of an adsorbate by finite differences in the DFT code, 3 runs (129 atoms): 812 to 1,730 s each on 16 vCPUs (Intel Xeon)."]}